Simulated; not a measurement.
{"formula": "NbI4", "space_group": "Cmc2_1", "property": "effective masses", "method": {"name": "r²SCAN+rVV10 without spin–orbit coupling or phonons, as the bare bands' conductivity masses, averaged over each edge's carriers at 300 K", "program": "The DFT code and BoltzTraP2 26.3.1", "known_error": "In our tests against HSE06 with spin–orbit coupling, r²SCAN's mean masses were 8% off for the electrons of 12 semiconductors and 13% off for the holes of nine, which were mostly too light."}, "notes": ["A carrier's mass is the harmonic mean over directions.", "The distance to the next band is the least at one k-point, among the states within 0.1 eV of the edge.", "Spin–orbit coupling on its heavy atoms can change the masses markedly.", "Values are capped at 50 mₑ. A heavier mass is only rough, and the interpolation's noise can make it far too light.", "Coordinates of k are in the reciprocal axes of the conventional cell.", "The remaining notes are on the crystal's structure and ground state.", "The ground state's band edges weren't searched for again with spin–orbit coupling, so its gap with that may be too wide. The ground state's two gaps alone don't show whether spin–orbit coupling has inverted the bands.", "With spin–orbit coupling a gap in r²SCAN+rVV10 is usually too narrow, unless the bands are inverted, so it needn't be nearer the real one than the gap without."], "caution": "The crystal's structure or ground state is in some doubt; see the notes after the results.", "values": {"electron_mass_mₑ": 1.8, "electron_masses_by_direction_mₑ": {"along b": 1.4, "along c": 1.6, "along a": 2.5}, "electron_density_of_states_mass_mₑ": 2.5, "effective_density_of_conduction_states_at_300_K_per_cm3": 9.9e+19, "conduction_bottom_at": "near k = (0, 0.24, 0)", "distance_to_the_next_conduction_band_eV": 0.0, "hole_mass_mₑ": 1.0, "hole_masses_by_direction_mₑ": {"along a": 0.37, "along b": 3.0, "along c": "over 50"}, "hole_density_of_states_mass_mₑ": 2.8, "effective_density_of_valence_states_at_300_K_per_cm3": 1.2e+20, "valence_top_at": "Γ", "distance_to_the_next_valence_band_eV": 0.0}, "structure": {"cell": {"a": 7.734, "b": 13.283, "c": 14.058}, "sites": [["Nb", "8b", 0.2122, 0.1252, 0], ["I", "4a", 0, 0.0128, 0.4122], ["I", "4a", 0, 0.2629, 0.0883], ["I", "4a", 0, 0.2562, 0.5763], ["I", "4a", 0, 0.4931, 0.4232], ["I", "8b", 0.2438, 0.2389, 0.8407], ["I", "8b", 0.2457, 0.0113, 0.1591]], "relaxed_in": "r²SCAN+rVV10", "starting_structure": "a calculated one from the Materials Project"}, "ground_state": {"method": "r²SCAN+rVV10", "program": "dft", "energy_above_hull_meV_per_atom": 0, "magnetic_order": "none"}, "notes_on_the_results": {"notes": ["Holes, whose edge lies at Γ: 0.37 mₑ along a, 2.98 along b and 420 along c, with a harmonic mean of 1.00. Their density-of-states mass, with all bands and valleys, is 2.80 mₑ. At the edge's own wavevector, the next band lies 0.01 eV lower. Among the states within 0.1 eV of the edge, that vertical distance falls to zero.", "The remaining notes are on the crystal's structure and ground state.", "At its size, the gap in r²SCAN+rVV10 is typically 20 to 40% too narrow, by our tests, and can be under half the real one."]}, "run_times": {"this_property": ["r²SCAN+rVV10 single point with band energies, 6 runs (20 atoms, 32 k-points): from 22 s (bands at 24 k-points) to 2.6 min (bands at 320 k-points) on 16 vCPUs (AMD EPYC), summing to 10 min.", "r²SCAN+rVV10 single point with band energies (20 atoms, 32 k-points, bands at 1 k-point): 35 s on 4 vCPUs (AMD EPYC).", "BoltzTraP2, band interpolation and Boltzmann transport (20 atoms, 11 bands, 512 irreducible k-points): 19 s on 4 vCPUs (AMD EPYC).", "Together these used 2.8 vCPU-hours."]}}